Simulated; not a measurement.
{"formula": "C7H6N4NiS2", "space_group": "P2_1/c", "property": "Bader charges", "method": {"name": "r²SCAN+rVV10, with Bader's analysis of the density", "program": "our DFT code", "known_error": "In our tests on over 100 crystals, our DFT code's and VASP's mean charges of an element differed by 0.01 e in the median, and by about 0.3 e at most, in perchlorates, where our DFT code's match a calculation with all the electrons."}, "notes": ["Sites are numbered by element in the order of the structure's list, and are given only where an element's atoms differ by 0.05 e or more.", "A Bader charge is not an oxidation state: in a salt it's usually smaller, and in an alloy it also counts how the atoms share the space.", "Our own script averages the atoms' charges, and gives any maximum of the density on a bond between two like atoms of a non-metal or metalloid to those atoms.", "The remaining notes are on the crystal's structure and ground state.", "Without a U, the gap in r²SCAN+rVV10 of a compound with moments on an open d shell can be several times too narrow.", "r²SCAN+rVV10 can choose the wrong magnetic order, or give one to a crystal that really has none."], "values": {"mean_charges_e": {"Ni": 1.2, "C": 0.47, "N": -1.36, "H": 0.09, "S": 0.19}, "charges_of_unlike_sites_e": {"C1": 0.57, "C2": 0.54, "C3": -0.02, "C4": 0.56, "C5": 0.54, "C6": 0.56, "C7": 0.57, "N1": -1.42, "N2": -1.28, "N3": -1.31, "N4": -1.42, "H1": 0.13, "H2": 0.07, "H3": 0.05, "H4": 0.04, "H5": 0.11, "H6": 0.12}, "mean_basin_volumes_Å3": {"Ni": 9.5, "C": 10.0, "N": 14.8, "H": 6.1, "S": 27.6}}, "structure": {"cell": {"a": 14.101, "b": 5.58, "c": 13.615, "beta": 101.85}, "sites": [["Ni", "2a", 0, 0, 0], ["Ni", "2b", 0.5, 0, 0], ["C", "4e", 0.0043, 0.0149, 0.6116], ["C", "4e", 0.1876, 0.5418, 0.4318], ["C", "4e", 0.203, 0.195, 0.1876], ["C", "4e", 0.2263, 0.104, 0.0924], ["C", "4e", 0.2841, 0.5446, 0.4256], ["C", "4e", 0.3239, 0.0991, 0.0849], ["C", "4e", 0.473, 0.5129, 0.884], ["N", "4e", 0.0042, 0.7084, 0.9218], ["N", "4e", 0.1577, 0.0299, 0.0146], ["N", "4e", 0.3529, 0.0251, 0.0032], ["N", "4e", 0.4728, 0.7085, 0.915], ["H", "4e", 0.1325, 0.6002, 0.369], ["H", "4e", 0.1402, 0.1073, 0.2061], ["H", "4e", 0.187, 0.113, 0.6811], ["H", "4e", 0.2657, 0.1715, 0.2488], ["H", "4e", 0.3073, 0.6045, 0.3588], ["H", "4e", 0.3794, 0.1554, 0.148], ["S", "4e", 0.0192, 0.7465, 0.6591], ["S", "4e", 0.474, 0.2599, 0.341]], "relaxed_in": "r²SCAN+rVV10", "starting_structure": "a measured one from the Crystallography Open Database"}, "ground_state": {"method": "r²SCAN+rVV10", "program": "our DFT code", "energy_above_hull_meV_per_atom": 245, "magnetic_order": "antiferromagnetic"}, "notes_on_the_results": {"notes": ["The basins leave out 12% of the cell, where the density is under 0.001 electrons per bohr³."]}, "run_times": {"this_property": ["Our DFT code, r²SCAN+rVV10 single point with Bader charges (80 atoms, 48 k-points, spin-polarised): 4.0 min on 16 vCPUs (AMD EPYC)."]}}